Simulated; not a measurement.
{"series": "Loss of iBu from In(iBu)Z2 as a radical, in the gas", "what_changes": "the ligand Z, which stays", "about": "These values are gathered from the members' own records, and the series may have further members that aren't given here. A pair of members is compared in the methods that have both. The methods disagree on it if two put it in opposite orders, each by more than any stated margin, and it's otherwise too close to tell if one is within that margin. Signs are counted likewise. A percentage is null where the mean size is within the margin. Agreement between methods doesn't show that they're right.", "quantities": [{"quantity": "the reaction's enthalpy at 298 K, in kJ/mol", "methods_and_checks": ["Single points, in Gaussian bases, on PBE0-D3(BJ) structures, with shared vibrational and spin–orbit terms. CCSD(T) is in a triple-zeta basis, with MP2's correction to quadruple zeta. A member may never have been made. The check that follows covers only the members that are marked as within it. On 36 measured main-group bond enthalpies (nearly all to H, halogens or alkyls, and none of them to Ga or In), ωB97M-V is off by a mean of 10 kJ/mol (3.1%), and passes the marks that were set beforehand."], "members": [{"member": "InH2(iBu) (Z = H)", "ωB97M-V": 257.8, "PBE0-D3(BJ)": 244.3, "r²SCAN-D4": 227.6, "ωB97M(2)": 260.8, "CCSD(T)": 258.4}, {"member": "InMe2(iBu) (Z = Me)", "ωB97M-V": 256.5, "PBE0-D3(BJ)": 241.1, "r²SCAN-D4": 224.0, "ωB97M(2)": 258.7, "CCSD(T)": 256.7}, {"member": "In(iBu)3 (Z = iBu, isobutyl)", "ωB97M-V": 256.2, "PBE0-D3(BJ)": 237.6, "r²SCAN-D4": 220.7, "ωB97M(2)": 257.4, "CCSD(T)": 254.5}, {"member": "In(iBu)Cl2 (Z = Cl)", "ωB97M-V": 259.5, "PBE0-D3(BJ)": 245.1, "r²SCAN-D4": 229.3, "ωB97M(2)": 262.9, "CCSD(T)": 260.3}], "agreement": {"margin": 4.0, "all methods": {"on_each_member's_sign": {"agree": 4, "disagree": 0}, "on_each_pair's_order": {"agree": 0, "disagree": 0, "too_close_to_tell": 6}}, "PBE0-D3(BJ) against ωB97M-V": {"on_each_member's_sign": {"agree": 4, "disagree": 0}, "on_each_pair's_order": {"agree": 0, "disagree": 0, "too_close_to_tell": 6}, "mean_difference": -15.5, "mean_absolute_difference_as_percent_of_the_mean_size": 6.0, "mean_absolute_difference_in_changes_between_members_as_percent_of_their_mean_size": null}, "r²SCAN-D4 against ωB97M-V": {"on_each_member's_sign": {"agree": 4, "disagree": 0}, "on_each_pair's_order": {"agree": 0, "disagree": 0, "too_close_to_tell": 6}, "mean_difference": -32.1, "mean_absolute_difference_as_percent_of_the_mean_size": 12.5, "mean_absolute_difference_in_changes_between_members_as_percent_of_their_mean_size": null}, "ωB97M(2) against ωB97M-V": {"on_each_member's_sign": {"agree": 4, "disagree": 0}, "on_each_pair's_order": {"agree": 0, "disagree": 0, "too_close_to_tell": 6}, "mean_difference": 2.45, "mean_absolute_difference_as_percent_of_the_mean_size": 1.0, "mean_absolute_difference_in_changes_between_members_as_percent_of_their_mean_size": null}, "CCSD(T) against ωB97M-V": {"on_each_member's_sign": {"agree": 4, "disagree": 0}, "on_each_pair's_order": {"agree": 0, "disagree": 0, "too_close_to_tell": 6}, "mean_difference": -0.025, "mean_absolute_difference_as_percent_of_the_mean_size": 0.3, "mean_absolute_difference_in_changes_between_members_as_percent_of_their_mean_size": null}}}, {"quantity": "the length of the bond that breaks, in Å", "methods_and_checks": ["Relaxed in PBE0-D3(BJ), in the DFT code. On 33 measured gas-phase bond lengths, PBE0-D3(BJ) is off by a mean of 0.009 Å (0.5%), and passes the marks that were set beforehand."], "members": [{"member": "InH2(iBu) (Z = H)", "PBE0-D3(BJ)": 2.17}, {"member": "InMe2(iBu) (Z = Me)", "PBE0-D3(BJ)": 2.18}, {"member": "In(iBu)3 (Z = iBu, isobutyl)", "PBE0-D3(BJ)": 2.19}, {"member": "In(iBu)Cl2 (Z = Cl)", "PBE0-D3(BJ)": 2.149}]}]}